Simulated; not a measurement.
{"material": "amorphous Ge₃₂S₄₈Te₂₀", "nominal_atomic_percent": {"Ge": 32.0, "S": 48.0, "Te": 20.0}, "how_its_cells_were_made": "A learned potential (a NEP) cooled 6 melts of about 100 atoms (starting temperature 1200 K) at 0.7 K/ps, under 0.3 GPa, and another, PET-MAD, annealed them. VASP, in r²SCAN+rVV10 without spin, then relaxed each glass's atoms and volume at 0 K. The melts were cooled under a load, which was chosen to bring six trial glasses near their measured densities. So fast a quench leaves more disorder than a real glass has, and the composition may really crystallise or unmix.", "cells": 6, "density": {"method": "The volume that VASP's r²SCAN+rVV10 gave after the learned potential's quench.", "known_error": "It was about 4% under the measured density in 32 chalcogenide glasses and films.", "g_per_cm3": 3.65}, "thermal_conductivity": {"method": "Calculated by the harmonic theory of Allen and Feldman, in r²SCAN+rVV10 without spin, by our plane-wave PAW DFT code. That relaxed each cell's atoms again at its volume, to 0.003 eV/Å, and found its force constants by perturbation theory, at 300 eV and Γ. They were interpolated to 4×4×4 wavevectors, with the long-ranged forces of the Born charges. Those forces are left out in cells 5 and 6, and the levels there are smeared by 0.05 eV. A mode's diffusivity sums its couplings to the others by the heat flux, and we gave that sum's delta function a Gaussian's standard deviation of 0.5 to 0.52 meV, which is four spacings of the lower half of the modes. The modes have Bose–Einstein statistics, and the structure is frozen at every temperature. Anharmonicity, the long free paths of sound waves, any electrons' heat and a film's interfaces are left out.", "known_error": "It usually reads low, and it failed its check on changes. For about 35 chalcogenide glasses and films at room temperature, it gave a median of about 0.75 of the measured value, and 0.6 to 1.15 for eight in ten. Most bulk selenides read about 0.7, as did Ge₂Sb₂Te₅, the best-measured film, while one laboratory's films and two Te-rich glasses mostly read high. It followed the changes among bulk Ge–Ga–Se glasses, but among like tellurides it did worse than assuming none. Other temperatures are unchecked, and many such glasses soften or crystallise below 600 K.", "numerical_tests": "In tests on about ten chalcogenide cells, another k-point moved the value at 300 K by up to 4%, and the recommended 500 eV by about 1% at most. Leaving out the Born charges' forces lowered it by 2 to 6%. VASP's force constants, with our own sum, gave 7% more in one cell. Twice the atoms moved GeSe₂'s by −1 ± 3%.", "at_300_k_w_per_m_k": 0.17, "its_standard_error_over_the_cells": 0.002, "by_cell_at_300_k_w_per_m_k": {"1": 0.166, "2": 0.171, "3": 0.173, "4": 0.175, "5": 0.168, "6": 0.165}, "thermal_diffusivity_at_300_k_mm2_per_s": 0.132, "by_temperature_w_per_m_k": {"100 K": 0.142, "150 K": 0.156, "200 K": 0.163, "250 K": 0.167, "300 K": 0.17, "400 K": 0.172, "500 K": 0.174, "600 K": 0.175}, "notes_on_the_results": {"cautions": ["Cell 6: Its response to a field was very uneven, or off by over 10% by the program's estimate, so it was run again without the field."]}}, "minimum_thermal_conductivity": {"method": "Cahill and Pohl's formula, for comparison, with the speeds of sound from Voigt's averages of VASP's r²SCAN+rVV10 elastic constants. For those a learned potential proposed how the ions follow a strain.", "known_error": "It reads high. For about 35 chalcogenides, the value at 300 K was a median 1.3 times the measured one, and 1.1 to 2.1 for eight in ten. Such cells' Young's moduli average about 14% under the measured ones, so the speeds are probably a little low.", "longitudinal_and_transverse_speeds_km_per_s": [2.63, 1.5], "at_300_k_w_per_m_k": 0.32, "at_high_temperature_w_per_m_k": 0.33}, "thermodynamics": {"method": "Our harmonic sums over the same r²SCAN+rVV10 modes of our DFT code, at constant volume.", "known_error": "They weren't checked against measurements. They leave out anharmonicity, expansion, the glass transition and the configurational entropy.", "heat_capacity_j_per_g_k": {"100 K": 0.225, "150 K": 0.284, "200 K": 0.318, "250 K": 0.34, "300 K": 0.353, "400 K": 0.367, "500 K": 0.375, "600 K": 0.379}, "vibrational_entropy_at_300_k_j_per_k_and_mole_of_atoms": 34.9, "zero_point_energy_mev_per_atom": 36.3}, "vibrations": {"method": "Our sums over the same harmonic r²SCAN+rVV10 modes and Allen–Feldman diffusivities of our DFT code, with the cells pooled. A participation ratio is 1 where all atoms share a mode's energy equally.", "known_error": "They weren't checked against measurements. In four cells of various glasses, VASP's wavenumbers agreed within about 5 cm⁻¹ (root mean square). So small a cell describes the lowest band poorly, and overstates a localised mode's participation ratio.", "columns": ["per cent of the modes", "their mean diffusivity in mm²/s", "per cent of the conductivity at 300 K", "their mean participation ratio at Γ", "per cent of the infrared intensity at Γ, by the Born charges of cells 1, 2, 3 and 4"], "by_wavenumber_per_cm": {"0 to 50": [11.4, 0.361, 34.4, 0.31, 0.9], "50 to 100": [19.4, 0.203, 32.5, 0.39, 2.8], "100 to 150": [17.4, 0.121, 17.0, 0.36, 5.6], "150 to 200": [12.9, 0.063, 6.4, 0.25, 5.4], "200 to 250": [6.8, 0.026, 1.4, 0.11, 5.6], "250 to 300": [1.6, 0.008, 0.1, 0.04, 5.2], "300 to 350": [9.2, 0.032, 2.0, 0.11, 25.6], "350 to 400": [13.2, 0.051, 4.4, 0.18, 37.2], "400 to 450": [8.1, 0.038, 1.9, 0.14, 11.7], "450 to 500": [0.1, 0.0, 0.0, 0.02, 0.0]}}, "dielectric_response": {"method": "Perturbation theory in r²SCAN+rVV10 by our DFT code, on one shifted k-point, with the ions' part from the harmonic modes at Γ. One soft mode can dominate that part in a cell, so these are medians over cells 1, 2, 3 and 4.", "known_error": "These weren't checked against measurements, and defect levels in a quenched cell's gap can inflate them. In 99 chalcogenide cells the electronic constant was a median 6% above that of a method in VASP, and the static one 9%. In cells 1, 2, 3 and 4, the program warned that the k-points may be too few for this response.", "electronic_dielectric_constant": 7.07, "static_dielectric_constant": 12.2, "mean_born_charges_e": {"Ge": 2.54, "S": -1.58, "Te": -0.29}}, "run_times": ["r²SCAN+rVV10 relaxation, perturbation theory with a field and Allen–Feldman sums in our DFT code, 5 runs (100 atoms): 510 to 912 s each on 16 vCPUs (AMD EPYC).", "r²SCAN+rVV10 relaxation, perturbation theory and Allen–Feldman sums in our DFT code, 2 runs (100 atoms): 635 to 723 s each on 16 vCPUs (AMD EPYC)."]}